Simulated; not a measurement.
{"series": "A molecule breaks one of a surface atom's bonds (the proton's relay: H₂O; the surface: β-Si₃N₄(0001) with 6.0 NH₂ and 6.0 NH per nm²; the site: 1; the bond: to *NH (a back bond); the atom's end groups: F; the atom's bonds to the solid: 3)", "what_changes": "the etchant", "about": "These values are gathered from the members' own records, and the series may have further members that aren't given here. A pair of members is compared in the methods that have both. The methods disagree on it if two put it in opposite orders, each by more than any stated margin, and it's otherwise too close to tell if one is within that margin. Signs are counted likewise. A percentage is null where the mean size is within the margin. Agreement between methods doesn't show that they're right.", "quantities": [{"quantity": "the barrier from the lowest earlier minimum on the surface to the saddle, in eV", "methods_and_checks": ["Plane-wave PAW DFT on slabs in the DFT code, with no zero-point terms. A learned potential proposed the structures, r²SCAN+rVV10 converged them, and any other method is a single point on those. Where 17 saddles from the same search were set against experiments, mostly for small molecules on silicon and metals, r²SCAN+rVV10's energy from the gas was off by 0.38 eV on average (70% of their mean size), and too low in 16. Against seven measured activation energies of eliminations from silanes, halodisilanes and germanes in the gas, r²SCAN+rVV10 with zero-point terms was off by 0.18 eV on average (8%), and missed our mark on the changes between like reactions (0.28 eV off, or about 100% of their mean size). On those molecules ωB97M-V (7%) and CCSD(T) (5%) met our marks. The highest step of one atom's removal didn't predict the measured activation energies of eight whole etches of Si and SiO₂, and missed our mark. Three of those, all by halogens or their atoms, had a stage for which no path to a stable product was found, and the other five were off by 0.8 eV on average (about 80%). RPBE has no dispersion term, so can put a state that dispersion binds, as it does a large adsorbed molecule, far too high. The methods' agreement is therefore also counted without it. A value “on a cluster” is a hybrid's on the slab, corrected to the named method on a cluster that is cut from it, and so isn't independent of that hybrid's."], "members": [{"member": "HF", "note": "Its own record lists a doubt. The bond may stay as a dative one, so this is an addition across it.", "r²SCAN+rVV10": 1.49, "CCSD(T) on a cluster": 1.69, "HSE06-D3(BJ)": 1.57, "rev-vdW-DF2": 1.42, "RPBE": 1.49, "ωB97M-V": 1.62}, {"member": "H₂O", "note": "Its own record lists a doubt. The bond may stay as a dative one, so this is an addition across it.", "r²SCAN+rVV10": 1.67, "CCSD(T) on a cluster": 1.86, "HSE06-D3(BJ)": 1.83, "rev-vdW-DF2": 1.69, "RPBE": 2.15, "ωB97M-V": 1.77}], "agreement": {"margin": 0.03, "all methods but CCSD(T) on a cluster and RPBE": {"on_each_member's_sign": {"agree": 2, "disagree": 0}, "on_each_pair's_order": {"agree": 1, "disagree": 0}}, "all methods": {"on_each_member's_sign": {"agree": 2, "disagree": 0}, "on_each_pair's_order": {"agree": 1, "disagree": 0}}, "HSE06-D3(BJ) against r²SCAN+rVV10": {"on_each_member's_sign": {"agree": 2, "disagree": 0}, "on_each_pair's_order": {"agree": 1, "disagree": 0}, "mean_difference": 0.12, "mean_absolute_difference_as_percent_of_the_mean_size": 7.6, "mean_absolute_difference_in_changes_between_members_as_percent_of_their_mean_size": 44.4}, "rev-vdW-DF2 against r²SCAN+rVV10": {"on_each_member's_sign": {"agree": 2, "disagree": 0}, "on_each_pair's_order": {"agree": 1, "disagree": 0}, "mean_difference": -0.025, "mean_absolute_difference_as_percent_of_the_mean_size": 2.8, "mean_absolute_difference_in_changes_between_members_as_percent_of_their_mean_size": 50.0}, "ωB97M-V against r²SCAN+rVV10": {"on_each_member's_sign": {"agree": 2, "disagree": 0}, "on_each_pair's_order": {"agree": 1, "disagree": 0}, "mean_difference": 0.115, "mean_absolute_difference_as_percent_of_the_mean_size": 7.3, "mean_absolute_difference_in_changes_between_members_as_percent_of_their_mean_size": 16.7}, "CCSD(T) on a cluster against r²SCAN+rVV10": {"on_each_member's_sign": {"agree": 2, "disagree": 0}, "on_each_pair's_order": {"agree": 1, "disagree": 0}, "mean_difference": 0.195, "mean_absolute_difference_as_percent_of_the_mean_size": 12.3, "mean_absolute_difference_in_changes_between_members_as_percent_of_their_mean_size": 5.6}, "RPBE against r²SCAN+rVV10": {"on_each_member's_sign": {"agree": 2, "disagree": 0}, "on_each_pair's_order": {"agree": 1, "disagree": 0}, "mean_difference": 0.24, "mean_absolute_difference_as_percent_of_the_mean_size": 15.2, "mean_absolute_difference_in_changes_between_members_as_percent_of_their_mean_size": 266.7}}}, {"quantity": "the largest rise on the whole way from the reactants to the products, any desorption included, in eV", "methods_and_checks": ["Plane-wave PAW DFT on slabs in the DFT code, with no zero-point terms. A learned potential proposed the structures, r²SCAN+rVV10 converged them, and any other method is a single point on those. Where 17 saddles from the same search were set against experiments, mostly for small molecules on silicon and metals, r²SCAN+rVV10's energy from the gas was off by 0.38 eV on average (70% of their mean size), and too low in 16. Against seven measured activation energies of eliminations from silanes, halodisilanes and germanes in the gas, r²SCAN+rVV10 with zero-point terms was off by 0.18 eV on average (8%), and missed our mark on the changes between like reactions (0.28 eV off, or about 100% of their mean size). On those molecules ωB97M-V (7%) and CCSD(T) (5%) met our marks. The highest step of one atom's removal didn't predict the measured activation energies of eight whole etches of Si and SiO₂, and missed our mark. Three of those, all by halogens or their atoms, had a stage for which no path to a stable product was found, and the other five were off by 0.8 eV on average (about 80%). RPBE has no dispersion term, so can put a state that dispersion binds, as it does a large adsorbed molecule, far too high. The methods' agreement is therefore also counted without it. A value “on a cluster” is a hybrid's on the slab, corrected to the named method on a cluster that is cut from it, and so isn't independent of that hybrid's."], "members": [{"member": "HF", "note": "Its own record lists a doubt. The bond may stay as a dative one, so this is an addition across it.", "r²SCAN+rVV10": 1.5, "CCSD(T) on a cluster": 1.69, "HSE06-D3(BJ)": 1.57, "rev-vdW-DF2": 1.47, "RPBE": 1.49, "ωB97M-V": 1.62}, {"member": "H₂O", "note": "Its own record lists a doubt. The bond may stay as a dative one, so this is an addition across it.", "r²SCAN+rVV10": 1.67, "CCSD(T) on a cluster": 1.86, "HSE06-D3(BJ)": 1.83, "rev-vdW-DF2": 1.69, "RPBE": 2.15, "ωB97M-V": 1.77}], "agreement": {"margin": 0.03, "all methods but CCSD(T) on a cluster and RPBE": {"on_each_member's_sign": {"agree": 2, "disagree": 0}, "on_each_pair's_order": {"agree": 1, "disagree": 0}}, "all methods": {"on_each_member's_sign": {"agree": 2, "disagree": 0}, "on_each_pair's_order": {"agree": 1, "disagree": 0}}, "HSE06-D3(BJ) against r²SCAN+rVV10": {"on_each_member's_sign": {"agree": 2, "disagree": 0}, "on_each_pair's_order": {"agree": 1, "disagree": 0}, "mean_difference": 0.115, "mean_absolute_difference_as_percent_of_the_mean_size": 7.3, "mean_absolute_difference_in_changes_between_members_as_percent_of_their_mean_size": 52.9}, "rev-vdW-DF2 against r²SCAN+rVV10": {"on_each_member's_sign": {"agree": 2, "disagree": 0}, "on_each_pair's_order": {"agree": 1, "disagree": 0}, "mean_difference": -0.005, "mean_absolute_difference_as_percent_of_the_mean_size": 1.6, "mean_absolute_difference_in_changes_between_members_as_percent_of_their_mean_size": 29.4}, "ωB97M-V against r²SCAN+rVV10": {"on_each_member's_sign": {"agree": 2, "disagree": 0}, "on_each_pair's_order": {"agree": 1, "disagree": 0}, "mean_difference": 0.11, "mean_absolute_difference_as_percent_of_the_mean_size": 6.9, "mean_absolute_difference_in_changes_between_members_as_percent_of_their_mean_size": 11.8}, "CCSD(T) on a cluster against r²SCAN+rVV10": {"on_each_member's_sign": {"agree": 2, "disagree": 0}, "on_each_pair's_order": {"agree": 1, "disagree": 0}, "mean_difference": 0.19, "mean_absolute_difference_as_percent_of_the_mean_size": 12.0, "mean_absolute_difference_in_changes_between_members_as_percent_of_their_mean_size": 0.0}, "RPBE against r²SCAN+rVV10": {"on_each_member's_sign": {"agree": 2, "disagree": 0}, "on_each_pair's_order": {"agree": 1, "disagree": 0}, "mean_difference": 0.235, "mean_absolute_difference_as_percent_of_the_mean_size": 15.5, "mean_absolute_difference_in_changes_between_members_as_percent_of_their_mean_size": 288.2}}}, {"quantity": "the saddle's energy from the gas, in eV", "methods_and_checks": ["Plane-wave PAW DFT on slabs in the DFT code, with no zero-point terms. A learned potential proposed the structures, r²SCAN+rVV10 converged them, and any other method is a single point on those. Where 17 saddles from the same search were set against experiments, mostly for small molecules on silicon and metals, r²SCAN+rVV10's energy from the gas was off by 0.38 eV on average (70% of their mean size), and too low in 16. Against seven measured activation energies of eliminations from silanes, halodisilanes and germanes in the gas, r²SCAN+rVV10 with zero-point terms was off by 0.18 eV on average (8%), and missed our mark on the changes between like reactions (0.28 eV off, or about 100% of their mean size). On those molecules ωB97M-V (7%) and CCSD(T) (5%) met our marks. The highest step of one atom's removal didn't predict the measured activation energies of eight whole etches of Si and SiO₂, and missed our mark. Three of those, all by halogens or their atoms, had a stage for which no path to a stable product was found, and the other five were off by 0.8 eV on average (about 80%). RPBE has no dispersion term, so can put a state that dispersion binds, as it does a large adsorbed molecule, far too high. The methods' agreement is therefore also counted without it. A value “on a cluster” is a hybrid's on the slab, corrected to the named method on a cluster that is cut from it, and so isn't independent of that hybrid's."], "members": [{"member": "HF", "note": "Its own record lists a doubt. The bond may stay as a dative one, so this is an addition across it.", "r²SCAN+rVV10": 0.06, "CCSD(T) on a cluster": 0.49, "HSE06-D3(BJ)": 0.26, "rev-vdW-DF2": 0.14, "RPBE": 0.89, "ωB97M-V": 0.39}, {"member": "H₂O", "note": "Its own record lists a doubt. The bond may stay as a dative one, so this is an addition across it.", "r²SCAN+rVV10": 0.67, "CCSD(T) on a cluster": 0.98, "HSE06-D3(BJ)": 0.91, "rev-vdW-DF2": 0.8, "RPBE": 1.8, "ωB97M-V": 0.87}], "agreement": {"margin": 0.03, "all methods but CCSD(T) on a cluster and RPBE": {"on_each_member's_sign": {"agree": 2, "disagree": 0}, "on_each_pair's_order": {"agree": 1, "disagree": 0}}, "all methods": {"on_each_member's_sign": {"agree": 2, "disagree": 0}, "on_each_pair's_order": {"agree": 1, "disagree": 0}}, "HSE06-D3(BJ) against r²SCAN+rVV10": {"on_each_member's_sign": {"agree": 2, "disagree": 0}, "on_each_pair's_order": {"agree": 1, "disagree": 0}, "mean_difference": 0.22, "mean_absolute_difference_as_percent_of_the_mean_size": 60.3, "mean_absolute_difference_in_changes_between_members_as_percent_of_their_mean_size": 6.6}, "rev-vdW-DF2 against r²SCAN+rVV10": {"on_each_member's_sign": {"agree": 2, "disagree": 0}, "on_each_pair's_order": {"agree": 1, "disagree": 0}, "mean_difference": 0.105, "mean_absolute_difference_as_percent_of_the_mean_size": 28.8, "mean_absolute_difference_in_changes_between_members_as_percent_of_their_mean_size": 8.2}, "ωB97M-V against r²SCAN+rVV10": {"on_each_member's_sign": {"agree": 2, "disagree": 0}, "on_each_pair's_order": {"agree": 1, "disagree": 0}, "mean_difference": 0.265, "mean_absolute_difference_as_percent_of_the_mean_size": 72.6, "mean_absolute_difference_in_changes_between_members_as_percent_of_their_mean_size": 21.3}, "CCSD(T) on a cluster against r²SCAN+rVV10": {"on_each_member's_sign": {"agree": 2, "disagree": 0}, "on_each_pair's_order": {"agree": 1, "disagree": 0}, "mean_difference": 0.37, "mean_absolute_difference_as_percent_of_the_mean_size": 101.4, "mean_absolute_difference_in_changes_between_members_as_percent_of_their_mean_size": 19.7}, "RPBE against r²SCAN+rVV10": {"on_each_member's_sign": {"agree": 2, "disagree": 0}, "on_each_pair's_order": {"agree": 1, "disagree": 0}, "mean_difference": 0.98, "mean_absolute_difference_as_percent_of_the_mean_size": 268.5, "mean_absolute_difference_in_changes_between_members_as_percent_of_their_mean_size": 49.2}}}, {"quantity": "the adsorption energy, in eV", "methods_and_checks": ["Plane-wave PAW DFT on slabs in the DFT code, with no zero-point terms. A learned potential proposed the structures, r²SCAN+rVV10 converged them, and any other method is a single point on those. Where 17 saddles from the same search were set against experiments, mostly for small molecules on silicon and metals, r²SCAN+rVV10's energy from the gas was off by 0.38 eV on average (70% of their mean size), and too low in 16. Against seven measured activation energies of eliminations from silanes, halodisilanes and germanes in the gas, r²SCAN+rVV10 with zero-point terms was off by 0.18 eV on average (8%), and missed our mark on the changes between like reactions (0.28 eV off, or about 100% of their mean size). On those molecules ωB97M-V (7%) and CCSD(T) (5%) met our marks. The highest step of one atom's removal didn't predict the measured activation energies of eight whole etches of Si and SiO₂, and missed our mark. Three of those, all by halogens or their atoms, had a stage for which no path to a stable product was found, and the other five were off by 0.8 eV on average (about 80%). RPBE has no dispersion term, so can put a state that dispersion binds, as it does a large adsorbed molecule, far too high. The methods' agreement is therefore also counted without it. A value “on a cluster” is a hybrid's on the slab, corrected to the named method on a cluster that is cut from it, and so isn't independent of that hybrid's."], "members": [{"member": "HF", "note": "Its own record lists a doubt. The bond may stay as a dative one, so this is an addition across it.", "r²SCAN+rVV10": -1.44, "CCSD(T) on a cluster": -1.2, "HSE06-D3(BJ)": -1.31, "rev-vdW-DF2": -1.29, "RPBE": -0.6, "ωB97M-V": -1.23}, {"member": "H₂O", "note": "Its own record lists a doubt. The bond may stay as a dative one, so this is an addition across it.", "r²SCAN+rVV10": -1.0, "CCSD(T) on a cluster": -0.88, "HSE06-D3(BJ)": -0.92, "rev-vdW-DF2": -0.89, "RPBE": -0.35, "ωB97M-V": -0.9}], "agreement": {"margin": 0.03, "all methods but CCSD(T) on a cluster and RPBE": {"on_each_member's_sign": {"agree": 2, "disagree": 0}, "on_each_pair's_order": {"agree": 1, "disagree": 0}}, "all methods": {"on_each_member's_sign": {"agree": 2, "disagree": 0}, "on_each_pair's_order": {"agree": 1, "disagree": 0}}, "HSE06-D3(BJ) against r²SCAN+rVV10": {"on_each_member's_sign": {"agree": 2, "disagree": 0}, "on_each_pair's_order": {"agree": 1, "disagree": 0}, "mean_difference": 0.105, "mean_absolute_difference_as_percent_of_the_mean_size": 8.6, "mean_absolute_difference_in_changes_between_members_as_percent_of_their_mean_size": 11.4}, "rev-vdW-DF2 against r²SCAN+rVV10": {"on_each_member's_sign": {"agree": 2, "disagree": 0}, "on_each_pair's_order": {"agree": 1, "disagree": 0}, "mean_difference": 0.13, "mean_absolute_difference_as_percent_of_the_mean_size": 10.7, "mean_absolute_difference_in_changes_between_members_as_percent_of_their_mean_size": 9.1}, "ωB97M-V against r²SCAN+rVV10": {"on_each_member's_sign": {"agree": 2, "disagree": 0}, "on_each_pair's_order": {"agree": 1, "disagree": 0}, "mean_difference": 0.155, "mean_absolute_difference_as_percent_of_the_mean_size": 12.7, "mean_absolute_difference_in_changes_between_members_as_percent_of_their_mean_size": 25.0}, "CCSD(T) on a cluster against r²SCAN+rVV10": {"on_each_member's_sign": {"agree": 2, "disagree": 0}, "on_each_pair's_order": {"agree": 1, "disagree": 0}, "mean_difference": 0.18, "mean_absolute_difference_as_percent_of_the_mean_size": 14.8, "mean_absolute_difference_in_changes_between_members_as_percent_of_their_mean_size": 27.3}, "RPBE against r²SCAN+rVV10": {"on_each_member's_sign": {"agree": 2, "disagree": 0}, "on_each_pair's_order": {"agree": 1, "disagree": 0}, "mean_difference": 0.745, "mean_absolute_difference_as_percent_of_the_mean_size": 61.1, "mean_absolute_difference_in_changes_between_members_as_percent_of_their_mean_size": 43.2}}}, {"quantity": "the reaction energy, in eV", "methods_and_checks": ["Plane-wave PAW DFT on slabs in the DFT code, with no zero-point terms. A learned potential proposed the structures, r²SCAN+rVV10 converged them, and any other method is a single point on those. Where 17 saddles from the same search were set against experiments, mostly for small molecules on silicon and metals, r²SCAN+rVV10's energy from the gas was off by 0.38 eV on average (70% of their mean size), and too low in 16. Against seven measured activation energies of eliminations from silanes, halodisilanes and germanes in the gas, r²SCAN+rVV10 with zero-point terms was off by 0.18 eV on average (8%), and missed our mark on the changes between like reactions (0.28 eV off, or about 100% of their mean size). On those molecules ωB97M-V (7%) and CCSD(T) (5%) met our marks. The highest step of one atom's removal didn't predict the measured activation energies of eight whole etches of Si and SiO₂, and missed our mark. Three of those, all by halogens or their atoms, had a stage for which no path to a stable product was found, and the other five were off by 0.8 eV on average (about 80%). RPBE has no dispersion term, so can put a state that dispersion binds, as it does a large adsorbed molecule, far too high. The methods' agreement is therefore also counted without it. A value “on a cluster” is a hybrid's on the slab, corrected to the named method on a cluster that is cut from it, and so isn't independent of that hybrid's."], "members": [{"member": "HF", "note": "Its own record lists a doubt. The bond may stay as a dative one, so this is an addition across it.", "r²SCAN+rVV10": 0.07, "CCSD(T) on a cluster": 0.28, "HSE06-D3(BJ)": 0.22, "rev-vdW-DF2": 0.18, "RPBE": 0.68, "ωB97M-V": 0.22}, {"member": "H₂O", "note": "Its own record lists a doubt. The bond may stay as a dative one, so this is an addition across it.", "r²SCAN+rVV10": 0.54, "CCSD(T) on a cluster": 0.68, "HSE06-D3(BJ)": 0.65, "rev-vdW-DF2": 0.61, "RPBE": 1.24, "ωB97M-V": 0.64}], "agreement": {"margin": 0.03, "all methods but CCSD(T) on a cluster and RPBE": {"on_each_member's_sign": {"agree": 2, "disagree": 0}, "on_each_pair's_order": {"agree": 1, "disagree": 0}}, "all methods": {"on_each_member's_sign": {"agree": 2, "disagree": 0}, "on_each_pair's_order": {"agree": 1, "disagree": 0}}, "HSE06-D3(BJ) against r²SCAN+rVV10": {"on_each_member's_sign": {"agree": 2, "disagree": 0}, "on_each_pair's_order": {"agree": 1, "disagree": 0}, "mean_difference": 0.13, "mean_absolute_difference_as_percent_of_the_mean_size": 42.6, "mean_absolute_difference_in_changes_between_members_as_percent_of_their_mean_size": 8.5}, "rev-vdW-DF2 against r²SCAN+rVV10": {"on_each_member's_sign": {"agree": 2, "disagree": 0}, "on_each_pair's_order": {"agree": 1, "disagree": 0}, "mean_difference": 0.09, "mean_absolute_difference_as_percent_of_the_mean_size": 29.5, "mean_absolute_difference_in_changes_between_members_as_percent_of_their_mean_size": 8.5}, "ωB97M-V against r²SCAN+rVV10": {"on_each_member's_sign": {"agree": 2, "disagree": 0}, "on_each_pair's_order": {"agree": 1, "disagree": 0}, "mean_difference": 0.125, "mean_absolute_difference_as_percent_of_the_mean_size": 41.0, "mean_absolute_difference_in_changes_between_members_as_percent_of_their_mean_size": 10.6}, "CCSD(T) on a cluster against r²SCAN+rVV10": {"on_each_member's_sign": {"agree": 2, "disagree": 0}, "on_each_pair's_order": {"agree": 1, "disagree": 0}, "mean_difference": 0.175, "mean_absolute_difference_as_percent_of_the_mean_size": 57.4, "mean_absolute_difference_in_changes_between_members_as_percent_of_their_mean_size": 14.9}, "RPBE against r²SCAN+rVV10": {"on_each_member's_sign": {"agree": 2, "disagree": 0}, "on_each_pair's_order": {"agree": 1, "disagree": 0}, "mean_difference": 0.655, "mean_absolute_difference_as_percent_of_the_mean_size": 214.8, "mean_absolute_difference_in_changes_between_members_as_percent_of_their_mean_size": 19.1}}}]}